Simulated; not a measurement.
{"formula": "HgWO4", "space_group": "C2/c", "property": "vacancy", "of": {"defect": "O vacancy", "site": ["O", "8f", 0.0962, 0.0918, 0.0301], "charge": 0}, "method": {"name": "r²SCAN supercell, relaxed in a fixed cell", "program": "dft", "known_error": "In 25 pure metals the vacancy's energy was 0.3 eV from the measured one on average and up to 1.1 eV off, and O's in twelve oxides 0.8 eV and up to 1.9; no alloy or metallic compound was checked, and of magnetic compounds only two oxides, whose O vacancies were 0.3 and 0.9 eV too high."}, "notes": ["It is in a supercell of 72 atoms that repeats every 10.3 Å.", "In the compound the chemical potential of O is at most its element's, and wherever it is lower, the vacancy costs less by as much.", "Only the neutral defect was calculated, though in a crystal with a gap a charged one may cost less.", "An element's sites are numbered in the order in which the structure lists them.", "The values leave out spin–orbit coupling.", "The remaining notes are on the crystal's structure and ground state.", "The gap in r²SCAN is typically 20 to 30% too narrow, by our tests."], "structure": {"cell": {"a": 11.376, "b": 6.074, "c": 5.146, "beta": 112.59}, "sites": [["Hg", "4c", 0.25, 0.25, 0], ["W", "4e", 0, 0.1879, 0.25], ["O", "8f", 0.0962, 0.0918, 0.0301], ["O", "8f", 0.1152, 0.3649, 0.4734]], "relaxed_in": "r²SCAN", "starting_structure": "a measured one from the Crystallography Open Database"}, "values": {"formation_energy_with_its_atom_put_in_its_element_eV": 3.21, "the_same_with_no_atom_moved_eV": 4.44, "element_as": "O₂ molecules", "change_of_net_moment_muB": 0.0}, "ground_state": {"method": "r²SCAN", "program": "dft", "energy_above_hull_meV_per_atom": 0, "magnetic_order": "none"}, "notes_on_the_results": {"notes": ["Of the sites that DFT relaxed, the cheapest is O1.", "Relaxing moves the nearest atoms: 2 W by 0.07 Å outwards on average; 1 Hg by 0.70 Å inwards. The distances that shorten by 0.4 Å or more, to under 3.6 Å, are 1 Hg–W from 3.56 to 2.90 Å, 1 Hg–W from 3.74 to 3.30 Å, 1 Hg–Hg from 3.98 to 3.56 Å, 1 Hg–O from 3.41 to 2.99 Å, 1 Hg–O from 4.02 to 3.45 Å, 1 Hg–O from 4.40 to 3.50 Å and 1 more, which may include new bonds.", "The crystal's gap in r²SCAN is 2.72 eV, and the vacancy leaves no level deep in it, and no free electrons or holes. Its filled levels lie up to about 0.2 eV above the valence band, so any electrons that it frees lie there or lower.", "A learned potential (PET-OMat) gave DFT its first guesses, and found no other low minimum by pushing the atoms around this vacancy. From the undistorted crystal, DFT reached the same energy. Also relaxed: O2, 0.31 eV higher (its largest move is Hg's 1.59 Å and its shortest new contact is Hg–W at 2.73 Å)."]}, "run_times": {"this_property": ["The learned potential PET-OMat, relaxations of a supercell with a vacancy (71 atoms, 2 defect positions): 3.9 min on 16 vCPUs (AMD EPYC).", "r²SCAN relaxation in a fixed cell, 5 runs (5 k-points): from 23 s (72 atoms, 6 steps) to 69 s (71 atoms, 18 steps) on 16 vCPUs (AMD EPYC), summing to 3.4 min.", "r²SCAN single point, 11 runs (71 atoms): from 15 s (5 k-points) to 54 s (3×3×3 k-mesh) on 16 vCPUs (AMD EPYC), summing to 4.8 min.", "r²SCAN single point, 2 runs (12 atoms): 6 s (30 k-points) and 11 s (162 k-points) on 4 vCPUs (AMD EPYC).", "Together these used 3.2 vCPU-hours.", "Its runs, timed or not, include those on the perfect crystal, but not any shared ones behind its element's energy."]}}